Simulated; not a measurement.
{"formula": "TiNiSn", "space_group": "F-43m", "property": "phonon spectrum", "method": {"name": "harmonic phonons by finite displacements in r²SCAN", "program": "The DFT code for the forces and phonopy 4.13 for the interpolation, with our own scripts for the force constants and sums", "known_error": "In our tests of r²SCAN on insulators without moments, the highest optical frequency at Γ, without any longitudinal shift, was typically 1.3% from the measured one (91 crystals) and the entropy at 298 K 1.2% (62), with nine in ten within about 6 and 4%, but one soft polar mode was 30% too low."}, "notes": ["The force constants are from frozen waves at 8 distinct wavevectors, on a superlattice that is at least 16 Å across.", "The LO–TO splitting is from Born charges and ε∞ found by perturbation theory with r²SCAN.", "The optical frequencies at Γ are without the shift of the longitudinal modes.", "The sums over the modes are given whether or not the crystal survives to each temperature, and leave out anharmonicity and thermal expansion.", "An instability between the calculated wavevectors could be missed, as could a weak one to a uniform strain.", "The Debye temperature is that of a Debye spectrum with the same mean frequency, and can lie far from the usual one, which rests on the sound waves.", "The dispersion's lines are in the reciprocal axes of the conventional cell, and run from Γ up to the wave that doubles the primitive cell. A point with * is interpolated, which is least sure for the lowest branches, and can make a real mode imaginary. At ζ = 0 the longitudinal modes have their shift for that direction.", "The values leave out spin–orbit coupling.", "The remaining notes are on the crystal's structure and ground state.", "In an intermetallic compound, boride, carbide or silicide of a transition metal, the gap in r²SCAN can be too wide as well as too narrow."], "caution": "The crystal's structure or ground state is in some doubt; see the notes after the results.", "structure": {"cell": {"a": 5.905}, "sites": [["Ti", "4a", 0, 0, 0], ["Ni", "4c", 0.25, 0.25, 0.25], ["Sn", "4b", 0.5, 0.5, 0.5]], "relaxed_in": "r²SCAN", "starting_structure": "a calculated one from the Materials Project"}, "values": {"has_imaginary_modes": false, "highest_frequency_cm-1": 290, "optical_frequencies_at_gamma_cm-1": [224, 224, 224, 252, 252, 252], "highest_longitudinal_frequency_at_gamma_cm-1": 290, "frequencies_at_zone_boundary_cm-1": {"X": [108, 108, 116, 213, 213, 243, 260, 260, 267], "L": [118, 118, 162, 206, 206, 234, 245, 245, 269]}, "dispersion_cm-1": {"(ζ, 0, 0)": {"ζ = 0": [0, 0, 0, 224, 224, 224, 252, 252, 290], "ζ = 1/4*": [43, 43, 81, 214, 224, 224, 253, 253, 288], "ζ = 1/2": [78, 78, 143, 192, 222, 222, 255, 255, 282], "ζ = 3/4*": [101, 101, 133, 217, 217, 219, 258, 258, 275], "ζ = 1": [108, 108, 116, 213, 213, 243, 260, 260, 267]}, "(ζ, ζ, 0)": {"ζ = 0": [0, 0, 0, 224, 224, 224, 252, 252, 290], "ζ = 1/4*": [60, 66, 106, 215, 217, 227, 248, 253, 287], "ζ = 1/2": [102, 117, 151, 200, 211, 237, 246, 247, 277], "ζ = 3/4*": [114, 119, 130, 206, 219, 232, 253, 258, 271], "ζ = 1": [108, 108, 116, 213, 213, 243, 260, 260, 267]}, "(ζ, ζ, ζ)": {"ζ = 0": [0, 0, 0, 224, 224, 224, 252, 252, 290], "ζ = 1/8*": [40, 40, 68, 223, 223, 223, 251, 251, 289], "ζ = 1/4": [77, 77, 123, 218, 218, 220, 248, 248, 286], "ζ = 3/8*": [106, 106, 154, 211, 211, 225, 246, 246, 277], "ζ = 1/2": [118, 118, 162, 206, 206, 234, 245, 245, 269]}}, "density_of_states": {"bin_width_cm-1": 20, "percent_of_modes": [0, 0, 1, 2, 4, 13, 8, 5, 0, 1, 19, 13, 22, 9, 3]}, "mean_frequency_cm-1": 197, "mean_frequency_by_element_cm-1": {"Ti": 226, "Ni": 213, "Sn": 152}, "debye_temperature_of_the_mean_frequency_K": 378, "widest_gap_cm-1": 30, "branch_groups": [{"branches": 3, "range_cm-1": [0, 162], "kinetic_energy_percent": {"Sn": 72, "Ni": 17, "Ti": 11}}, {"branches": 5, "range_cm-1": [192, 260], "kinetic_energy_percent": {"Ni": 44, "Ti": 41, "Sn": 14}}, {"branches": 1, "range_cm-1": [267, 290], "kinetic_energy_percent": {"Ti": 60, "Ni": 27, "Sn": 13}}], "zero_point_energy_meV_per_atom": 36.7, "vibrational_free_energy_meV_per_atom": {"50 K": 36, "100 K": 34, "200 K": 19, "298 K": -6, "600 K": -125, "1000 K": -342}, "vibrational_entropy_J_per_K_mol_atoms": {"50 K": 1.8, "100 K": 7.8, "200 K": 20.0, "298 K": 28.8, "600 K": 45.5, "1000 K": 58.1}, "isochoric_heat_capacity_J_per_K_mol_atoms": {"50 K": 4.6, "100 K": 13.4, "200 K": 20.9, "298 K": 23.0, "600 K": 24.4, "1000 K": 24.8}, "isochoric_specific_heat_at_298_K_J_per_g_K": 0.306, "mean_on_site_force_constant_N_per_m": {"Ti": 151, "Ni": 167, "Sn": 187}, "rms_displacement_along_one_axis_at_298_K_Å": {"Ti": 0.068, "Ni": 0.067, "Sn": 0.066}, "rms_displacement_along_one_axis_at_0_K_Å": {"Ti": 0.041, "Ni": 0.039, "Sn": 0.033}}, "measured": ["The measured highest Raman-active phonon that isn't an LO mode is 255 cm⁻¹, at 80 K, by Raman spectroscopy (quoted by Hermet et al., arXiv:1309.7195, 2013).", "A measured frequency includes anharmonicity, which a harmonic one leaves out, and a mode that the measurement doesn't see can lie higher.", "Measured: Debye temperature 417 K (calorimetric, low-temperature specific heat).", "Measured: highest zone-centre phonon 255 cm⁻¹ (Raman spectroscopy)."], "ground_state": {"method": "r²SCAN", "program": "dft", "energy_above_hull_meV_per_atom": 0, "magnetic_order": "none"}, "notes_on_the_results": {"notes": ["The zone's boundary is listed only where a wave doubles the cell. The softest mode there has 72% of its kinetic energy on Sn, 16% on Ni and 12% on Ti, and moves the atoms mostly across the wavevector. Sn moves furthest.", "The remaining notes are on the crystal's structure and ground state.", "Learned potentials relaxed some other structures of this formula and put them higher, and DFT didn't calculate them, so one may still be lower."]}, "run_times": {"this_property": ["r²SCAN single point, 8 runs: from 9 s (3 atoms, 1,024 k-points) to 53 s (6 atoms, 512 k-points) on 4 vCPUs (AMD EPYC), summing to 5.0 min.", "r²SCAN single point, 16 runs (12 atoms, 256 k-points): 22 to 36 s each on 16 vCPUs (AMD EPYC), summing to 8.1 min.", "r²SCAN DFPT permittivity and Born charges with their ground state (3 atoms, 432 k-points, further k-points of its own for the field's response): 6 s on 4 vCPUs (Intel Xeon Platinum 8488C).", "phonopy, phonon spectrum and thermal properties from given force constants (3 atoms): 2 s on 4 vCPUs (AMD EPYC).", "phonopy, phonon density of states from given force constants (3 atoms): 2 s on 4 vCPUs (AMD EPYC).", "phonopy, phonon dispersion from given force constants (3 atoms): 2 s on 4 vCPUs (AMD EPYC).", "Together these used 2.5 vCPU-hours."]}}